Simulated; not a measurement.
{"formula": "ZnHf3N2", "space_group": "P6_3/mmc", "property": "orbital make-up of the electronic states", "method": {"name": "r²SCAN, with Löwdin's projections of the states", "program": "our DFT code", "known_error": "In our tests on 61 crystals, our DFT code and VASP agreed within 0.05 eV on a centre and 1 point on a share nine times in ten, but another choice of orbitals often changes a share by 10 to 60% of itself, and typically moves a centre by 0.1 eV, or by 0.3 for an early metal's d and 0.7 for a metal's p."}, "notes": ["Our DFT code projects the states on free atoms' orbitals, made orthogonal by Löwdin's method, and our own script averages over energy, so counts and shares are approximate.", "A shell's centre is the mean energy of the middle 80% of its filled states, over all its element's atoms, and its marks are the means around their 10% and 90% points. Its count includes its share of the bonds, so a formally empty shell has one too.", "What a shell has below the lowest energy that is counted, as in the 2s bands of N, O and F, is left out, so its count can be short.", "In our tests against measurement (in arXiv:1505.05245 and arXiv:2007.11150), r²SCAN put the d states of Zn and Cd 1.6 to 3.2 eV too high.", "Energies are from the Fermi level, and states are counted down to −12 eV, or −17 for Zn 3d. A shell may have gaps between its marks, so its centre is a mean and needn't be a level. Weight in a distant band can pull a mark far out, and the centre too.", "Densities of states are of both spins, and are converged to about 5%, except beside narrow peaks and in dips. Those at the Fermi level are averaged over about 0.1 eV, so beside a steep edge they take in its tail.", "The rest of the states lies in shells that aren't named, such as most elements' outer s, or in no orbital, as between the atoms. Most metals' empty p shells aren't projected on, so their neighbours' counts and shares take in part of that weight.", "These states are calculated without spin–orbit coupling, which would split Hf 5d."], "values": {"filled_shells": {"Zn 3d": {"electrons_per_atom": 9.9, "centre_eV": -7.04, "lower_mark_eV": -7.2, "upper_mark_eV": -6.8}, "Hf 5d": {"electrons_per_atom": 2.7, "centre_eV": -3.34, "lower_mark_eV": -6.9, "upper_mark_eV": -0.4}, "N 2p": {"electrons_per_atom": 4.1, "centre_eV": -5.78, "lower_mark_eV": -7.4, "upper_mark_eV": -4.1}}, "states_at_the_fermi_level_per_eV_per_atom": 0.53, "mean_states_per_eV_per_atom_in_ranges_from_the_fermi_level": {"−1.5 to 0 eV": 0.42, "−0.3 to 0 eV": 0.49, "0 to 0.3 eV": 0.56, "0 to 1.5 eV": 0.35}, "shares_at_the_fermi_level_percent": {"Hf 5d": 81, "N 2p": 9, "Zn 3d": 1, "the rest": 9}, "states_at_the_fermi_level_per_eV_per_atom_of_its_element": {"Zn 3d": 0.032, "Hf 5d": 0.87, "N 2p": 0.15}}, "structure": {"cell": {"a": 3.212, "c": 19.018}, "sites": [["Zn", "2b", 0, 0, 0.25], ["Hf", "2a", 0, 0, 0], ["Hf", "4f", "1/3", "2/3", 0.135], ["N", "4f", "1/3", "2/3", 0.5686]], "relaxed_in": "r²SCAN", "starting_structure": "a calculated one from the Open Quantum Materials Database"}, "ground_state": {"method": "r²SCAN", "program": "our DFT code", "energy_above_hull_meV_per_atom": 104, "magnetic_order": "none"}, "notes_on_the_results": {"notes": ["Within 1.5 eV of the Fermi level the density of states, per eV and atom and averaged over about 0.1 eV, is highest (0.65) at −1.25 eV. It stays above half of that from −2.18 to +0.42 eV, which reaches beyond those 1.5 eV. Within 1.5 eV of the Fermi level it is lowest (0.18) at +0.85 eV."]}, "run_times": {"this_property": ["Our DFT code, r²SCAN single point with density of states (12 atoms, 507 k-points, 2,304-point k-mesh for the density of states): 26 s on 16 vCPUs (AMD EPYC)."]}}